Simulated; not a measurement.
{"formula": "Sc2O3", "space_group": "Ia-3", "property": "relaxed structure and ground state", "method": {"name": "LAK", "program": "VASP 6.6.1", "in_general": "The crystal is relaxed with density functional theory in VASP, a plane-wave PAW code, using LAK, a meta-GGA functional, with spin. DFT starts from a learned potential's guess (PET-MAD or PET-OMat) where that lies near the starting structure, and from the starting structure too where the guess goes far. A few collinear magnetic orders are tried wherever a moment survives, and the relaxation keeps the starting symmetry unless such an order lowers it. All this is at 0 K, for perfectly ordered crystals, without zero-point energy, spin–orbit coupling, a Hubbard U or long-range dispersion forces. VASP gives the energies, forces and stresses, and our own optimiser moves the atoms and the cell, with the stress corrected for the finite cutoff."}, "values": {"volume_Å3_per_atom": 12.14, "density_g_per_cm3": 3.77, "formation_energy_eV_per_atom": -3.859, "band_gap_eV": 4.56, "least_direct_gap_eV": 4.56, "magnetic_order": "none"}, "structure": {"cell": {"a": 9.903}, "sites": [["Sc", "8a", 0, 0, 0], ["Sc", "24d", 0.2852, 0, 0.25], ["O", "48e", 0.0956, 0.1415, 0.6311]], "relaxed_in": "LAK", "starting_structure": "a measured one from the Crystallography Open Database", "before_relaxation": {"space_group": "Ia-3", "cell": {"a": 9.835}, "sites": [["Sc", "8a", 0, 0, 0], ["Sc", "24d", 0.2849, 0, 0.25], ["O", "48e", 0.0954, 0.1412, 0.6313]]}}, "measured": ["Measured at an unlisted temperature: a = 9.835 Å (Crystal Growth & Design, 2010; COD 4501808). The relaxed volume is 2.1% larger. In the measured cell, the relaxed fractional coordinates put every atom within 0.01 Å of its measured place."], "notes_on_the_results": {"notes": ["Relaxed Sc₂O₃: space group Ia-3, 40 atoms in the primitive cell, 12.14 Å³ per atom, 3.77 g/cm³", "Neighbours: Sc1 has 6 O at 2.13 Å [ScO₆ octahedron, angles 81 to 99°]. Sc2 has 6 O (2 at 2.09, 2 at 2.13 and 2 at 2.18 Å). O has 4 Sc (1 at 2.09, 2 at 2.13 and 1 at 2.18 Å). The shortest Sc–Sc distance is 3.26 Å.", "Formation energy: −3.859 eV per atom, from hcp Sc (space group P6_3/mmc, ferromagnetic in LAK, unlike the real metal) and O₂ molecules.", "Magnetism: no moments survive from a start with parallel spins.", "Band gap (LAK): 4.56 eV, direct, at Γ."]}, "run_times": {"this_calculation": ["The learned potential PET-MAD, first guess at the structure, which DFT may not use (40 atoms): 12 s on 4 vCPUs (AMD EPYC).", "VASP, LAK single point (40 atoms, 3×3×3 k-mesh, spin-polarised, light settings): 18 min on 4 vCPUs (Intel Xeon).", "VASP, LAK single point (40 atoms, 4×4×4 k-mesh): 6.6 min on 16 vCPUs (AMD EPYC).", "The learned potential PET-OMat, finite-difference Hessian to precondition DFT's relaxation (40 atoms): 13 s on 4 vCPUs (AMD EPYC).", "VASP, LAK relaxation (40 atoms, 3×3×3 k-mesh, 3 steps): 9.8 min on 16 vCPUs (AMD EPYC).", "VASP, LAK single point with band energies (40 atoms, 3×3×3 k-mesh, bands at 27 k-points): 21 min on 16 vCPUs (AMD EPYC).", "Together these used 11 vCPU-hours."]}}